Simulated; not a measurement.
{"formula": "Be2TeS", "space_group": "I-42d", "property": "point defect", "of": {"defect": "Li on Be's site"}, "method": {"name": "HSE06 supercell at one k-point, with the atoms held where r²SCAN left them after a search in PBEsol, and corrected for its size", "program": "VASP 6.6.1, with our DFT code for the band gap and the permittivities, and pydefect 0.10.1 for the correction", "known_error": "Only two deep acceptors' levels were checked, which were 0.06 and 0.13 eV deeper than measured; it binds localised holes less deeply than our study in r²SCAN, by up to 2 eV in the widest gaps."}, "notes": ["Charges from +3 to −1 were calculated, in a supercell of 48 atoms whose images lie 9.8 Å apart. There, at one mean-value k-point, away from Γ, VASP relaxed 15 defect structures with PBEsol, and then, with r²SCAN, the best at each charge that the defect held. A relaxation stops, often at its first step in the second functional, once it is predicted to gain under 4 meV more in the first or 8 meV in the second, and that gain is counted. One that runs out of steps may have up to 50 meV left. The size correction (after Kumagai and Oba) uses a static permittivity of 8.0 to 8.1 by axis.", "Only the nearest neighbours are listed, so longer bonds may be left out.", "The remaining notes are on the crystal's structure and ground state.", "The gap in r²SCAN is typically 20 to 30% too narrow, by our tests.", "With spin–orbit coupling a gap in r²SCAN is usually too narrow, so it needn't be nearer the real one than the gap without."], "caution": "Some of these results are doubtful; see the notes after them.", "values": {"host_band_gap_eV": 2.99, "stable_charges": [0, -1], "further_charges_may_be_stable": true, "transition_levels": [{"charges": "0/-1", "above_valence_band_eV": 0.47, "below_conduction_band_eV": 2.52}]}, "structure": {"cell": {"a": 5.266, "c": 10.492}, "sites": [["Be", "8d", 0.2965, 0.25, 0.125], ["Te", "4a", 0, 0, 0], ["S", "4b", 0, 0, 0.5]], "relaxed_in": "r²SCAN", "starting_structure": "a calculated one from the Alexandria database"}, "ground_state": {"method": "r²SCAN", "program": "our DFT code", "energy_above_hull_meV_per_atom": 72, "magnetic_order": "none"}, "notes_on_the_results": {"notes": ["VASP then ran HSE06 on three of the defect's structures and on the perfect cell, with the atoms held. Those are the states that were stable in r²SCAN or might become so, and the hybrid hasn't tested any other charge. The valence-band top is the perfect cell's highest level, moved by r²SCAN's step from its k-point to the true top, and the gap of 3.0 eV is HSE06's by our DFT code. These values leave out spin–orbit coupling, which narrows the ground state's gap by 0.12 eV.", "As the Fermi level rises through the gap, the defect's charge goes from 0 to −1. (0/−1) lies 0.47 eV above the valence-band top and 2.52 eV below the conduction-band bottom. No positive state was found to be stable in the gap (but no starting structure put a second hole into the first one's distortion).", "Counting from the valence-band top, the study from r²SCAN's energies, in the same gap, has (0/−1) at 0.74 eV. That study's energy at a charge of 0 isn't plain r²SCAN's, whose self-interaction tends to spread a carrier. The trapped hole's energy is taken from its orbital, as calculated in the same structure without that carrier.", "At a charge of −1, it has 2 S at 2.30 Å and 2 Te at 2.59 Å, where Be had 2 S at 2.15 Å and 2 Te at 2.43 Å. At a charge of 0, with one unpaired electron and 63% of the atoms' spin on two Te, it has 2 S at 2.29 to 2.32 Å and 2 Te at 2.60 to 2.81 Å, where Be had 2 S at 2.15 Å and 2 Te at 2.43 Å.", "With self-interaction taken out, the study in r²SCAN traps a hole 0.74 eV from the valence-band top, at a charge of 0. Methods can differ by half an eV or more on such a carrier, even on one structure.", "HSE06 often makes so wide a gap too narrow, by a few tenths of an eV or, in the widest, by over 2 eV, so levels may lie further from one edge or both than is given, and one just inside the true gap may be missed."]}, "run_times": {"this_property": ["Our DFT code, HSE06 single point with band energies (8 atoms, 75 k-points, bands at 1 k-point): 39 s on 16 vCPUs (Intel Xeon).", "Our DFT code, r²SCAN single point with band energies (8 atoms, 147 k-points, bands at 4 k-points): 8 s on 4 vCPUs (Intel Xeon).", "Our DFT code, r²SCAN DFPT Γ-point phonons, permittivity and Born charges with their ground state (8 atoms, 5×5×5 k-mesh, further k-points of its own for the field's response): 18 s on 16 vCPUs (AMD EPYC).", "pydefect, finite-size charge corrections, 23 runs: 2 to 3 s each on 4 vCPUs (Intel Xeon), summing to 53 s.", "Its runs, timed or not, include those on the perfect crystal, and the semilocal search for the defect's structures."]}}